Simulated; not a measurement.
{"formula": "Ba11Sr4", "space_group": "P4_2/mnm", "property": "Bader charges", "method": {"name": "r²SCAN, with Bader's analysis of the density", "program": "our DFT code", "known_error": "In our tests on over 100 crystals, our DFT code's and VASP's mean charges of an element differed by 0.01 e in the median, and by about 0.3 e at most, in perchlorates, where our DFT code's match a calculation with all the electrons."}, "notes": ["Sites are numbered by element in the order of the structure's list, and are given only where an element's atoms differ by 0.05 e or more.", "A range is over the atoms of one site, which the magnetic order or its distortion makes unlike.", "A Bader charge is not an oxidation state: in a salt it's usually smaller, and in an alloy it also counts how the atoms share the space.", "Our own script averages the atoms' charges, and gives any maximum of the density on a bond between two like atoms of a non-metal or metalloid to those atoms.", "Electrons between the atoms, as in an electride, count as an atom's unless the density has a maximum there."], "caution": "The crystal's structure or ground state is in some doubt; see the notes after the results.", "values": {"mean_charges_e": {"Ba": 0.12, "Sr": -0.33}, "charges_of_unlike_sites_e": {"Ba1": -0.31, "Ba2": 0.38, "Ba3": {"from": -0.03, "to": 0.02}, "Ba4": 0.22}, "mean_basin_volumes_Å3": {"Ba": 62.8, "Sr": 72.2}}, "structure": {"cell": {"a": 15.519, "c": 8.137}, "sites": [["Ba", "2a", 0, 0, 0], ["Ba", "4f", 0.3983, 0.3983, 0], ["Ba", "8i", 0.061, 0.7357, 0], ["Ba", "8j", 0.1867, 0.1867, 0.2528], ["Sr", "8i", 0.1298, 0.4675, 0]], "relaxed_in": "r²SCAN", "starting_structure": "a calculated one from the Alexandria database"}, "ground_state": {"method": "r²SCAN", "program": "our DFT code", "energy_above_hull_meV_per_atom": 46, "magnetic_order": "antiferromagnetic"}, "notes_on_the_results": {"notes": ["The remaining notes are on the crystal's structure and ground state.", "DFT often gives a metal weak moments that the real one lacks, so this one's may not be real.", "In its magnetic order, a distortion strains the crystal by up to 0.4% and shifts atoms by up to 0.05 Å, which is averaged out in the structure that is given."]}, "run_times": {"this_property": ["Our DFT code, r²SCAN single point with Bader charges, with its SCF unconverged (30 atoms, 54 k-points, spin-polarised): 55 min on 16 vCPUs (Intel Xeon).", "Our DFT code, r²SCAN single point with Bader charges (30 atoms, 54 k-points, spin-polarised): 59 min on 32 vCPUs (Intel Xeon).", "Together these used 46 vCPU-hours."]}}